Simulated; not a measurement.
{"formula": "MnAlCm3S7", "space_group": "P6_3", "property": "relaxed structure and formation energy", "method": {"name": "r²SCAN", "program": "dft", "known_error": "On compounds of Pa to Cm in our tests, with or without rVV10, it missed over 50 measured formation enthalpies by 0.07 to 0.08 eV per atom and 147 volumes by 2.2% on average."}, "notes": ["DFT took every step of the relaxation. No distortion of lower symmetry was looked for, except any that an order of spins or orbitals brings, so the crystal may be unstable against one.", "The values with spin–orbit coupling rest on a further run, with no atom moved and the spins started along c. All the others leave it out. With Pa to Cm we haven't tested the coupling's effect on the formation energy against measurement, and it can differ much between functionals and between programs.", "The hull is built from a list of measured and predicted phases of these elements, in the same method. Most of those were relaxed by a learned potential and then loosely by DFT, which in a few left the potential's cell as it was.", "In our tests the cohesive energies of 22 transition metals missed by 0.4 eV per atom on average, and a compound carries its elements' errors in proportion.", "In our tests the cohesive energies of Th to Cm missed by up to 1 eV per atom.", "The density takes Cm's mass number as 247.", "A label such as S1 counts that element's sites, in the structure's order.", "Our list of phases has no other structure of this formula, so none was compared.", "Nearly all the compounds of Cm from which the hull is built are copies of like elements' compounds, so a missing competing phase is likelier than usual.", "Curium has no stable isotope, so this crystal is radioactive.", "Its gap is called direct or indirect in the zone of the magnetic cell, which is twice as large as the crystal's primitive cell and folds its bands.", "r²SCAN can choose the wrong magnetic order, or give one to a crystal that really has none."], "caution": "Some of these results are doubtful; see the notes after them.", "values": {"formation_energy_eV_per_atom": -1.886, "energy_above_hull_meV_per_atom": 0, "cohesive_energy_eV_per_atom": 5.12, "band_gap_eV": 1.83, "gap_is_direct": false, "least_direct_gap_eV": 1.87, "density_g_per_cm3": 6.71, "volume_Å3_per_atom": 21.6, "magnetic_order": "antiferromagnetic", "kind_of_order_is_decided_in_this_method": true, "net_moment_μB_per_formula_unit": 0.0, "formation_energy_with_spin_orbit_eV_per_atom": -1.868, "band_gap_with_spin_orbit_eV": 1.81, "dimensions_of_bonding": 3, "is_polar": true, "nearest_neighbours_Å": {"Al–S": 2.23, "Mn–S": 2.52, "Cm–S": 2.8}, "neighbours": {"Mn": "6 S (3 at 2.52 and 3 at 2.62 Å) [MnS₆ octahedron, angles 85 to 92°]", "Al": "4 S (1 at 2.23 and 3 at 2.25 Å) [AlS₄ tetrahedron, angles 104 to 114°]", "Cm": "7 S at 2.80 to 3.03 Å", "S1": "1 Al at 2.23 Å and 3 Cm at 2.82 Å", "S2": "1 Al at 2.25 Å and 3 Cm (1 at 2.80, 1 at 2.89 and 1 at 3.03 Å)", "S3": "2 Mn at 2.52 and 2.62 Å and 3 Cm (1 at 2.84, 1 at 2.87 and 1 at 2.93 Å)"}, "shortest_distances_of_other_pairs_Å": {"Mn–Mn": 3.09, "Mn–Cm": 3.45, "Al–Cm": 3.6}, "lowest_mixture_of_other_formulas": [{"formula": "AlCm3S6", "space_group": "Cmc2_1", "share_of_atoms": 0.833, "formation_energy_eV_per_atom": -2.034, "structure_is_by_analogy": true}, {"formula": "MnS", "space_group": "F-43m", "share_of_atoms": 0.167, "formation_energy_eV_per_atom": -1.12, "structure_is_from": "the Materials Project"}], "energy_above_that_mixture_meV_per_atom": -5}, "structure": {"cell": {"a": 9.846, "c": 6.174}, "sites": [["Mn", "2a", 0, 0, 0], ["Al", "2b", "1/3", "2/3", 0.108], ["Cm", "6c", 0.1508, 0.3785, 0.6855], ["S", "2b", "1/3", "2/3", 0.4693], ["S", "6c", 0.0949, 0.5732, 0.9577], ["S", "6c", 0.1, 0.2392, 0.2637]], "relaxed_in": "r²SCAN", "before_relaxation": {"source": "a guess, made by putting other elements into another crystal's structure, with its cell estimated from like compounds, by learned potentials and a fit to DFT's volumes", "space_group": "P6_3", "cell": {"a": 9.818, "c": 6.144}, "sites": [["Mn", "2a", 0, 0, 0], ["Al", "2b", "1/3", "2/3", 0.1304], ["Cm", "6c", 0.1492, 0.3776, 0.7077], ["S", "2b", "1/3", "2/3", 0.495], ["S", "6c", 0.0951, 0.5744, 0.9791], ["S", "6c", 0.0987, 0.2416, 0.2746]]}}, "notes_on_the_results": {"notes": ["Through its 6 S, Mn shares faces with 2 Mn and 3 Cm, edges with 3 Cm, and corners with 3 Cm. Through its 4 S, Al shares edges with 3 Cm, and corners with 6 Cm. Through its 7 S, Cm shares a face with 1 Mn, edges with 1 Mn, 1 Al and 4 Cm, and corners with 1 Mn, 2 Al and 6 Cm.", "The formation energy is relative to antiferromagnetic δ-Mn (lower in r²SCAN than its usual form), fcc Al, antiferromagnetic distorted double hcp Cm and orthorhombic S₈.", "The MnS in the mixture lies 45 meV per atom below its usual form, which is in space group Fm-3m (COD 9008675).", "The relaxed crystal is itself among the listed phases, one built by analogy with a form of Sm₃MnAlS₇.", "Without a U, the gap in r²SCAN of a compound with moments on an open d shell can be several times too narrow."]}, "run_times": {"relaxation_and_ground_state": ["r²SCAN single point, 9 runs (24 atoms, spin-polarised): from 65 s (16 k-points, light settings) to 2.8 min (36 k-points) on 4 vCPUs (Intel Xeon), summing to 15 min.", "r²SCAN single point, 26 runs (spin-polarised): from 20 s (24 atoms, 16 k-points, light settings) to 8.5 min (48 atoms, 40 k-points) on 16 vCPUs, summing to 25 min.", "r²SCAN relaxation, 3 runs (spin-polarised, 7 steps): from 5.8 min (24 atoms, 36 k-points) to 21 min (48 atoms, 12 k-points) on 16 vCPUs (Intel Xeon), summing to 33 min.", "r²SCAN single point with band energies, 4 runs (48 atoms, spin-polarised): from 8.7 min (6 k-points, bands at 17 k-points) to 27 min (40 k-points, bands at 45 k-points) on 16 vCPUs (Intel Xeon), summing to 70 min.", "r²SCAN+SOC single point with band energies (48 atoms, 6 k-points, bands at 17 k-points): 38 min on 16 vCPUs (Intel Xeon).", "Together these used 45 vCPU-hours."]}}